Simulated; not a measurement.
{"formula": "FeCuZn4", "space_group": "Cmmm", "property": "orbital make-up of the electronic states", "method": {"name": "r²SCAN, with Löwdin's projections of the states", "program": "our DFT code", "known_error": "In our tests on 61 crystals, our DFT code and VASP agreed within 0.05 eV on a centre and 1 point on a share nine times in ten, but another choice of orbitals often changes a share by 10 to 60% of itself, and typically moves a centre by 0.1 eV, or by 0.3 for an early metal's d and 0.7 for a metal's p."}, "notes": ["Our DFT code projects the states on free atoms' orbitals, made orthogonal by Löwdin's method, and our own script averages over energy, so counts and shares are approximate.", "A shell's centre is the mean energy of the middle 80% of its filled states, over all its element's atoms, and its marks are the means around their 10% and 90% points. Its count includes its share of the bonds, so a formally empty shell has one too.", "In our tests against measurement (in arXiv:1505.05245 and arXiv:2007.11150), r²SCAN put the d states of Zn and Cd 1.6 to 3.2 eV too high.", "Energies are from the Fermi level, and states are counted down to −12 eV, or −17 for Zn 3d. A shell may have gaps between its marks, so its centre is a mean and needn't be a level. Weight in a distant band can pull a mark far out, and the centre too.", "Densities of states are of both spins, and are converged to about 5%, except beside narrow peaks and in dips. Those at the Fermi level are averaged over about 0.1 eV, so beside a steep edge they take in its tail.", "The remaining notes are on the crystal's structure and ground state.", "r²SCAN puts the magnetic metals Cr, Fe and Co too low in energy beside many of their compounds, so one that has been made can seem unstable, most of all where that element is among its competing phases.", "r²SCAN can give a metal moments that are too large, or that the real one lacks, and can choose the wrong order."], "caution": "Some of these results are doubtful; see the notes after them.", "values": {"filled_shells": {"Fe 3d": {"electrons_per_atom": 7.0, "centre_eV": -2.47, "lower_mark_eV": -4.4, "upper_mark_eV": -0.6}, "Cu 3d": {"electrons_per_atom": 9.8, "centre_eV": -3.36, "lower_mark_eV": -4.4, "upper_mark_eV": -2.3}, "Zn 3d": {"electrons_per_atom": 10.0, "centre_eV": -7.78, "lower_mark_eV": -8.4, "upper_mark_eV": -7.2}}, "states_at_the_fermi_level_per_eV_per_atom": 0.3, "mean_states_per_eV_per_atom_in_ranges_from_the_fermi_level": {"−1.5 to 0 eV": 0.47, "−0.3 to 0 eV": 0.32, "0 to 0.3 eV": 0.31, "0 to 1.5 eV": 0.33}, "shares_at_the_fermi_level_percent": {"Fe 3d": 39, "Cu 3d": 5, "Zn 3d": 2, "the rest": 55}, "states_at_the_fermi_level_per_eV_per_atom_of_its_element": {"Fe 3d": 0.71, "Cu 3d": 0.084, "Zn 3d": 0.008}}, "structure": {"cell": {"a": 3.815, "b": 10.714, "c": 3.836}, "sites": [["Fe", "2a", 0, 0, 0], ["Cu", "2c", 0.5, 0, 0.5], ["Zn", "4i", 0, 0.3363, 0], ["Zn", "4j", 0, 0.1573, 0.5]], "relaxed_in": "r²SCAN", "starting_structure": "a calculated one from the Alexandria database"}, "ground_state": {"method": "r²SCAN", "program": "our DFT code", "energy_above_hull_meV_per_atom": 73, "magnetic_order": "ferromagnetic"}, "notes_on_the_results": {"notes": ["Within 1.5 eV of the Fermi level the density of states, per eV and atom and averaged over about 0.1 eV, is highest (0.70) at +1.45 eV. Within 1.5 eV of the Fermi level it is lowest (0.27) at +1.15 eV.", "The rest of the states lies in shells that aren't named, such as most elements' outer s, or in no orbital, as between the atoms. At the Fermi level it is so large that the named shells are a poor description. Most metals' empty p shells aren't projected on, so their neighbours' counts and shares take in part of that weight."]}, "run_times": {"this_property": ["Our DFT code, r²SCAN single point with density of states (6 atoms, 900 k-points, 5,508-point k-mesh for the density of states, spin-polarised): 55 s on 16 vCPUs (AMD EPYC)."]}}